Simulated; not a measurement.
{"series": "Ir adatoms on metals' close-packed faces", "what_changes": "the substrate's metal", "about": "These values are gathered from the members' own records, and the series may have further members that aren't given here. A pair of members is compared in the methods that have both. The methods disagree on it if two put it in opposite orders, each by more than any stated margin, and it's otherwise too close to tell if one is within that margin. Signs are counted likewise. A percentage is null where the mean size is within the margin. Agreement between methods doesn't show that they're right.", "quantities": [{"quantity": "barrier for exchange with a surface atom, in eV", "methods_and_checks": ["Plane-wave PAW in the DFT code. Sites and paths were searched on a learned potential that was corrected to each member's first method, and were converged in every semilocal one, while any hybrid's values are single points. In an exchange the adatom takes a surface atom's place, and that atom becomes the adatom. On flat faces, mostly of metals, r²SCAN+rVV10's barriers have a median error of 26% against 87 measurements, which misses our mark of 20%."], "members": [{"member": "Mg(0001)", "note": "Its own record lists a doubt, and the adatom is only metastable on the surface. A rearranged structure has an adsorption energy of -7.83 eV in r²SCAN+rVV10.", "r²SCAN+rVV10": 0.097, "PBEsol": 0.067, "RPBE": 0.118}, {"member": "Al(111)", "note": "Its own record lists a doubt, and the adatom is only metastable on the surface. A rearranged structure has an adsorption energy of -8.39 eV in r²SCAN+rVV10.", "r²SCAN+rVV10": 0.259, "PBEsol": 0.19, "RPBE": 0.226}, {"member": "Zr(0001)", "note": "Its own record lists a doubt, and the adatom is only metastable on the surface.", "PBEsol": 0.932, "r²SCAN+rVV10": 1.117}, {"member": "Pt(111)", "note": "Its own record lists a doubt.", "r²SCAN+rVV10": 1.168, "PBEsol": 1.219, "RPBE": 0.934}, {"member": "Au(111)", "note": "Its own record lists a doubt.", "r²SCAN+rVV10": 0.638, "PBEsol": 0.78, "RPBE": 0.422}], "agreement": {"margin": 0.02, "all methods": {"on_each_member's_sign": {"agree": 5, "disagree": 0}, "on_each_pair's_order": {"agree": 10, "disagree": 0}}, "PBEsol against r²SCAN+rVV10": {"on_each_member's_sign": {"agree": 5, "disagree": 0}, "on_each_pair's_order": {"agree": 10, "disagree": 0}, "mean_difference": -0.0182, "mean_absolute_difference_as_percent_of_the_mean_size": 14.5, "mean_absolute_difference_in_changes_between_members_as_percent_of_their_mean_size": 25.8}, "RPBE against r²SCAN+rVV10": {"on_each_member's_sign": {"agree": 4, "disagree": 0}, "on_each_pair's_order": {"agree": 6, "disagree": 0}, "mean_difference": -0.115, "mean_absolute_difference_as_percent_of_the_mean_size": 23.3, "mean_absolute_difference_in_changes_between_members_as_percent_of_their_mean_size": 26.4}}}, {"quantity": "adsorption energy, in eV", "methods_and_checks": ["Plane-wave PAW in the DFT code. Sites and paths were searched on a learned potential that was corrected to each member's first method, and were converged in every semilocal one, while any hybrid's values are single points. An adsorption energy is from the clean slab and the free atom, and is negative where the atom binds. Against 26 measured adsorption energies of metal atoms, nearly all on metals, r²SCAN+rVV10's median error is 26% (0.53 eV; always guessing the measured median gives 15%), and it binds too strongly in 21. That misses our mark of 10%."], "members": [{"member": "Mg(0001)", "note": "Its own record lists a doubt, and the adatom is only metastable on the surface. A rearranged structure has an adsorption energy of -7.83 eV in r²SCAN+rVV10.", "r²SCAN+rVV10": -5.227, "PBEsol": -6.077, "RPBE": -4.896}, {"member": "Al(111)", "note": "Its own record lists a doubt, and the adatom is only metastable on the surface. A rearranged structure has an adsorption energy of -8.39 eV in r²SCAN+rVV10.", "r²SCAN+rVV10": -6.72, "PBEsol": -7.561, "RPBE": -6.231}, {"member": "Ti(0001)", "note": "Its own record lists a doubt.", "PBEsol": -9.241, "r²SCAN+rVV10": -8.038, "RPBE": -7.667}, {"member": "Co(0001)", "RPBE": -4.974, "r²SCAN+rVV10": -5.848}, {"member": "fcc Co(111)", "RPBE": -5.087, "r²SCAN+rVV10": -6.053}, {"member": "Ni(111)", "RPBE": -4.507, "r²SCAN+rVV10": -5.223}, {"member": "Cu(111)", "r²SCAN+rVV10": -4.19, "PBEsol": -4.897, "RPBE": -3.591}, {"member": "Zn(0001)", "note": "Its own record lists a doubt, and the adatom is only metastable on the surface. A rearranged structure has an adsorption energy of -7.59 eV in r²SCAN+rVV10.", "r²SCAN+rVV10": -5.238, "PBEsol": -5.976, "RPBE": -4.838}, {"member": "Zr(0001)", "note": "Its own record lists a doubt, and the adatom is only metastable on the surface.", "PBEsol": -9.08, "r²SCAN+rVV10": -8.242, "RPBE": -7.667}, {"member": "Ru(0001)", "r²SCAN+rVV10": -6.135, "PBEsol": -6.874, "RPBE": -5.426}, {"member": "Rh(111)", "note": "Its own record lists a doubt.", "PBEsol": -5.854, "r²SCAN+rVV10": -5.158, "RPBE": -4.447}, {"member": "Pd(111)", "note": "Its own record lists a doubt.", "PBEsol": -5.146, "r²SCAN+rVV10": -4.542, "RPBE": -3.794}, {"member": "Ag(111)", "r²SCAN+rVV10": -3.283, "PBEsol": -3.865, "RPBE": -2.596}, {"member": "Hf(0001)", "note": "Its own record lists a doubt.", "PBEsol": -9.266, "r²SCAN+rVV10": -8.484, "RPBE": -7.836}, {"member": "Re(0001)", "r²SCAN+rVV10": -6.796, "PBEsol": -7.496, "RPBE": -6.064}, {"member": "Os(0001)", "r²SCAN+rVV10": -6.55, "PBEsol": -7.269, "RPBE": -5.834}, {"member": "Ir(111)", "r²SCAN+rVV10": -5.42, "PBEsol": -6.134, "RPBE": -4.722}, {"member": "Pt(111)", "note": "Its own record lists a doubt.", "r²SCAN+rVV10": -5.038, "PBEsol": -5.581, "RPBE": -4.309}, {"member": "Au(111)", "note": "Its own record lists a doubt.", "r²SCAN+rVV10": -3.656, "PBEsol": -4.395, "RPBE": -3.07}], "agreement": {"margin": 0.02, "all methods": {"on_each_member's_sign": {"agree": 19, "disagree": 0}, "on_each_pair's_order": {"agree": 164, "disagree": 4, "too_close_to_tell": 3}}, "RPBE against r²SCAN+rVV10": {"on_each_member's_sign": {"agree": 19, "disagree": 0}, "on_each_pair's_order": {"agree": 164, "disagree": 3, "too_close_to_tell": 4}, "mean_difference": 0.647, "mean_absolute_difference_as_percent_of_the_mean_size": 11.2, "mean_absolute_difference_in_changes_between_members_as_percent_of_their_mean_size": 10.8}, "PBEsol against r²SCAN+rVV10": {"on_each_member's_sign": {"agree": 16, "disagree": 0}, "on_each_pair's_order": {"agree": 117, "disagree": 2, "too_close_to_tell": 1}, "mean_difference": -0.75, "mean_absolute_difference_as_percent_of_the_mean_size": 12.9, "mean_absolute_difference_in_changes_between_members_as_percent_of_their_mean_size": 8.2}}}, {"quantity": "barrier for hopping, in the easiest direction, in eV", "methods_and_checks": ["Plane-wave PAW in the DFT code. Sites and paths were searched on a learned potential that was corrected to each member's first method, and were converged in every semilocal one, while any hybrid's values are single points. A barrier for hopping is the highest saddle on the lowest route that was found from the adatom's lowest site to a copy of it, less that site's energy. On flat faces, mostly of metals, r²SCAN+rVV10's barriers have a median error of 26% against 87 measurements, which misses our mark of 20%."], "members": [{"member": "Al(111)", "note": "Its own record lists a doubt, and the adatom is only metastable on the surface. A rearranged structure has an adsorption energy of -8.39 eV in r²SCAN+rVV10.", "r²SCAN+rVV10": 0.188, "PBEsol": 0.244, "RPBE": 0.186}, {"member": "Ti(0001)", "note": "Its own record lists a doubt.", "PBEsol": 0.33, "r²SCAN+rVV10": 0.272, "RPBE": 0.293}, {"member": "Co(0001)", "RPBE": 0.149, "r²SCAN+rVV10": 0.055}, {"member": "fcc Co(111)", "RPBE": 0.154, "r²SCAN+rVV10": 0.03}, {"member": "Ni(111)", "RPBE": 0.055, "r²SCAN+rVV10": 0.067}, {"member": "Cu(111)", "r²SCAN+rVV10": 0.036, "PBEsol": 0.091, "RPBE": 0.079}, {"member": "Zn(0001)", "note": "Its own record lists a doubt, and the adatom is only metastable on the surface. A rearranged structure has an adsorption energy of -7.59 eV in r²SCAN+rVV10.", "r²SCAN+rVV10": 0.78, "PBEsol": 0.669, "RPBE": 0.76}, {"member": "Zr(0001)", "note": "Its own record lists a doubt, and the adatom is only metastable on the surface.", "PBEsol": 0.457, "r²SCAN+rVV10": 0.432, "RPBE": 0.382}, {"member": "Ru(0001)", "r²SCAN+rVV10": 0.54, "PBEsol": 0.554, "RPBE": 0.51}, {"member": "Rh(111)", "note": "Its own record lists a doubt.", "PBEsol": 0.222, "r²SCAN+rVV10": 0.197, "RPBE": 0.204}, {"member": "Pd(111)", "note": "Its own record lists a doubt.", "PBEsol": 0.111, "r²SCAN+rVV10": 0.12, "RPBE": 0.108}, {"member": "Ag(111)", "r²SCAN+rVV10": 0.035, "PBEsol": 0.009, "RPBE": 0.005}, {"member": "Hf(0001)", "note": "Its own record lists a doubt.", "PBEsol": 0.41, "r²SCAN+rVV10": 0.342, "RPBE": 0.387}, {"member": "Re(0001)", "r²SCAN+rVV10": 0.709, "PBEsol": 0.722, "RPBE": 0.682}, {"member": "Os(0001)", "r²SCAN+rVV10": 0.695, "PBEsol": 0.684, "RPBE": 0.639}, {"member": "Ir(111)", "r²SCAN+rVV10": 0.352, "PBEsol": 0.399, "RPBE": 0.367}, {"member": "Pt(111)", "note": "Its own record lists a doubt.", "r²SCAN+rVV10": 0.374, "PBEsol": 0.361, "RPBE": 0.362}, {"member": "Au(111)", "note": "Its own record lists a doubt.", "r²SCAN+rVV10": 0.115, "PBEsol": 0.159, "RPBE": 0.118}], "agreement": {"margin": 0.02, "RPBE against r²SCAN+rVV10": {"on_each_member's_sign": {"agree": 17, "disagree": 0, "too_close_to_tell": 1}, "on_each_pair's_order": {"agree": 131, "disagree": 7, "too_close_to_tell": 15}, "mean_difference": 0.00561, "mean_absolute_difference_as_percent_of_the_mean_size": 11.3, "mean_absolute_difference_in_changes_between_members_as_percent_of_their_mean_size": 18.0}, "PBEsol against r²SCAN+rVV10": {"on_each_member's_sign": {"agree": 14, "disagree": 0, "too_close_to_tell": 1}, "on_each_pair's_order": {"agree": 95, "disagree": 3, "too_close_to_tell": 7}, "mean_difference": 0.0157, "mean_absolute_difference_as_percent_of_the_mean_size": 11.1, "mean_absolute_difference_in_changes_between_members_as_percent_of_their_mean_size": 17.4}}}]}